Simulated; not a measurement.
{"formula": "Ba2As2Se5", "space_group": "Ima2", "property": "orbital make-up of the electronic states", "method": {"name": "r²SCAN+rVV10, with Löwdin's projections of the states", "program": "our DFT code", "known_error": "In our tests on 61 crystals, our DFT code and VASP agreed within 0.05 eV on a centre and 1 point on a share nine times in ten, but another choice of orbitals often changes a share by 10 to 60% of itself, and typically moves a centre by 0.1 eV, or by 0.3 for an early metal's d and 0.7 for a metal's p."}, "notes": ["Our DFT code projects the states on free atoms' orbitals, made orthogonal by Löwdin's method, and our own script averages over energy, so counts and shares are approximate.", "A shell's centre is the mean energy of the middle 80% of its filled states, over all its element's atoms, and its marks are the means around their 10% and 90% points. Its count includes its share of the bonds, so a formally empty shell has one too.", "Energies are from the valence-band top, and states are counted down to −17 eV. A shell may have gaps between its marks, so its centre is a mean and needn't be a level. Weight in a distant band can pull a mark far out, and the centre too.", "The shares of the highest filled and the lowest empty state are means over any states that are degenerate with them. Those within 0.3 eV can differ, since a flatter band nearby can outweigh that state.", "The rest of the states lies in shells that aren't named, such as most elements' outer s, or in no orbital, as between the atoms. Most metals' empty p shells aren't projected on, so their neighbours' counts and shares take in part of that weight.", "The empty d shell of Ba is projected on for the shares, and not for the counts.", "The d shell of Ba is wide enough to take in part of the neighbours' states, so its weight in the filled states can be too high.", "These states are calculated without spin–orbit coupling, which would split Ba 5p and Se 4p.", "The remaining notes are on the crystal's structure and ground state.", "The gap in r²SCAN+rVV10 is typically 20 to 30% too narrow, by our tests."], "caution": "The crystal's structure or ground state is in some doubt; see the notes after the results.", "values": {"filled_shells": {"Ba 5p": {"electrons_per_atom": 6.0, "centre_eV": -12.78, "lower_mark_eV": -13.3, "upper_mark_eV": -12.0}, "As 4s": {"electrons_per_atom": 1.8, "centre_eV": -10.39, "lower_mark_eV": -14.2, "upper_mark_eV": -3.4}, "As 4p": {"electrons_per_atom": 2.9, "centre_eV": null, "lower_mark_eV": null, "upper_mark_eV": -1.0}, "Se 4p": {"electrons_per_atom": 4.8, "centre_eV": -1.96, "lower_mark_eV": -4.9, "upper_mark_eV": -0.5}}, "shares_within_0.3_eV_of_the_valence_band_top_percent": {"Se 4p": 71, "As 4p": 16, "As 4s": 6, "Ba 5d": 4, "the rest": 3}, "shares_within_0.3_eV_of_the_conduction_band_bottom_percent": {"As 4p": 54, "Se 4p": 27, "Ba 5d": 7, "As 4s": 2, "the rest": 10}, "shares_of_the_highest_filled_state_percent": {"Se 4p": 59, "As 4p": 26, "Ba 5d": 6, "As 4s": 4, "the rest": 4}, "shares_of_the_lowest_empty_state_percent": {"As 4p": 57, "Se 4p": 27, "As 4s": 4, "Ba 5d": 2, "the rest": 11}}, "structure": {"cell": {"a": 17.941, "b": 8.052, "c": 7.665}, "sites": [["Ba", "8c", 0.124, -0.0247, 0], ["As", "4a", 0, 0, 0.4868], ["As", "4b", 0.25, 0.5085, 0.9865], ["Se", "4b", 0.25, 0.7665, 0.6946], ["Se", "8c", 0.0174, 0.7183, 0.7859], ["Se", "8c", 0.1444, 0.1347, 0.6051]], "relaxed_in": "r²SCAN+rVV10", "starting_structure": "a calculated one from the Alexandria database"}, "ground_state": {"method": "r²SCAN+rVV10", "program": "our DFT code", "energy_above_hull_meV_per_atom": 126, "magnetic_order": "none"}, "notes_on_the_results": {"notes": ["Part of As 4p lies far down, among the s bands, which pull its lower mark down to −10.7 eV, and can pull its centre too, which comes out at −3.91 eV, so neither is given as a value.", "The highest energy at which Ba 5p holds most of the states is −12.54 eV, and the next band begins 0.20 eV above that.", "The remaining notes are on the crystal's structure and ground state.", "The crystal's relaxation moved far from the starting structure.", "The crystal lies 126 meV per atom above another structure of this formula, a measured one (COD 1518077) in space group P2_1."]}, "run_times": {"this_property": ["Our DFT code, r²SCAN+rVV10 single point with density of states, 2 runs (18 atoms, 4×4×4 k-mesh, 8×8×8 k-mesh for the density of states): 3.6 to 4.4 min each on 16 vCPUs (Intel Xeon).", "Of these, the runs added for the analysis of the shells (methods run: r²SCAN+rVV10) used 58 vCPU-minutes.", "Of these, the runs added for the analysis of the band edges (methods run: r²SCAN+rVV10) used 71 vCPU-minutes.", "A calculation may also rest on runs that weren't added for it."]}}